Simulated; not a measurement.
{"formula": "Rh2MnAl", "space_group": "Fm-3m", "property": "shifts of the vibrations at Γ with pressure", "method": {"name": "harmonic modes at Γ, from force constants by displacements in r²SCAN, in cells with 2% less and more volume, with the shape and atoms relaxed, in the same magnetic order", "program": "The DFT code, with our own scripts for the modes and their slopes", "known_error": "In our only test on a metal, Sb, the slope was nearly twice the measured one, while in 14 insulators without moments, half of 62 measured slopes, all under 10 cm⁻¹ per GPa, were met within 0.4."}, "notes": ["A Grüneisen parameter is −d ln ν/d ln V, and a slope is that times the frequency over the bulk modulus, both at zero pressure and 0 K.", "In our tests on 20 non-magnetic metals in r²SCAN, 1.5 times the k-points along each axis changed the highest line's Grüneisen parameter by 3% or less in 18, and by 10 and 14% in the other two.", "The magnetic order lowers the symmetry, and so splits some lines. Their means are given.", "In our tests, two codes' Grüneisen parameters differed by up to 0.15 for lines above 170 cm⁻¹, and mostly by up to 0.4 for those from 90 to 150, and none under 90 was compared.", "The k-points can move a metal's low modes far: in our tests a denser mesh raised one by half in one metal, and made a large imaginary one real in another.", "The remaining notes are on the crystal's structure and ground state.", "r²SCAN can give a metal moments that are too large, or that the real one lacks, and can choose the wrong order."], "caution": "Some of these results are doubtful; see the notes after them.", "structure": {"cell": {"a": 6.013}, "sites": [["Rh", "8c", 0.25, 0.25, 0.25], ["Mn", "4a", 0, 0, 0], ["Al", "4b", 0.5, 0.5, 0.5]], "relaxed_in": "r²SCAN", "starting_structure": "a calculated one from the Materials Project"}, "values": {"highest_mode_slope_cm-1_per_GPa": 2.9, "highest_mode_gruneisen_parameter": 1.93, "least_gruneisen_parameter_of_modes_from_50_cm-1": 1.88, "modes": [{"frequency_cm-1": 194, "symmetry": "T2g", "allowed_in": "Raman", "gruneisen_parameter": 2.04, "slope_cm-1_per_GPa": 2.0, "kinetic_energy_and_motion": "Rh 100%"}, {"frequency_cm-1": 249, "symmetry": "T1u", "allowed_in": "infrared", "gruneisen_parameter": 1.88, "slope_cm-1_per_GPa": 2.4, "kinetic_energy_and_motion": "Mn 76%, Rh 23%"}, {"frequency_cm-1": 300, "symmetry": "T1u", "allowed_in": "infrared", "gruneisen_parameter": 1.93, "slope_cm-1_per_GPa": 2.9, "kinetic_energy_and_motion": "Al 90%"}], "bulk_modulus_GPa": 197}, "ground_state": {"method": "r²SCAN", "program": "dft", "energy_above_hull_meV_per_atom": 0, "magnetic_order": "antiferromagnetic"}, "notes_on_the_results": {"notes": ["If it's really a metal, free electrons largely hide the infrared lines.", "A separate calculation of its harmonic spectrum, by frozen waves, found no imaginary mode at its own wavevectors."]}, "run_times": {"this_property": ["r²SCAN relaxation in a fixed cell, 5 runs (8 atoms, 864 k-points, spin-polarised): from 8 s (3 steps) to 14 s (2 steps) on 16 vCPUs (AMD EPYC), summing to 58 s.", "r²SCAN finite-difference Γ-point phonons with their ground state, 3 runs (8 atoms, 864 k-points, spin-polarised): 4.7 to 5.5 min each on 16 vCPUs (AMD EPYC), summing to 15 min.", "Together these used 4.3 vCPU-hours."]}}